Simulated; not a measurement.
{"formula": "Yb2S3", "space_group": "Ia-3", "property": "magnetic ground state among collinear orders", "method": {"name": "r²SCAN+rVV10", "program": "dft", "known_error": "On compounds of Ce, Yb and the actinides in our tests, it told rightly whether a magnet has a net moment or is an antiferromagnet in 29 of 41, and gave moments to 30 of 43 that have no magnetic order. Its competing phases and elements may have used any of our builds. Put on one zero, their energies agreed within 0.13 meV per atom in nine of ten, but about one magnetic run in fifty ended in another state."}, "notes": ["The moments are spins alone, and a site's is that within a sphere whose radius is about 0.4 of its atom's shortest bond.", "A label such as Yb1 counts that element's sites, in the structure's order.", "The values with spin–orbit coupling rest on a further run, with no atom moved and the spins started along c. All the others leave it out.", "r²SCAN binds trivalent Yb too weakly, by about 0.6 eV for each Yb atom beyond its usual error, and divalent YbCl₂ by 0.4, in our tests against measurement. It also puts Yb's filled 4f levels too high, which narrows the gap of a compound of divalent Yb or closes it.", "r²SCAN+rVV10 can give a metal moments that are too large, or that the real one lacks, and can choose the wrong order."], "caution": "Some of these results are doubtful; see the notes after them.", "values": {"magnetic_order": "ferrimagnetic", "kind_of_order_is_decided_in_this_method": false, "net_moment_μB_per_formula_unit": 0.99, "magnetisation_T": 0.095, "site_moments_μB": {"Yb1": -0.74, "Yb2": 0.74, "S": 0.07}, "spin_polarisation_at_fermi_level_percent": -39, "with_spin_orbit": {"sizes_of_spin_moments_μB": {"Yb": 0.67}, "net_spin_moment_μB_per_formula_unit": 0.89}, "without_it_on_the_same_k_points": {"sizes_of_spin_moments_μB": {"Yb": 0.74}, "net_spin_moment_μB_per_formula_unit": 0.99}, "list_of_orders": [{"order": "the ground state's order (spins opposed in all of the Yb1–Yb2 pairs at 4.03 Å and none of the Yb2–Yb2 pairs at 4.07 Å)", "energy_meV_per_magnetic_atom": -9.7}, {"order": "spins opposed in 1/4 of the Yb1–Yb2 pairs at 4.03 Å and half of the Yb2–Yb2 pairs at 4.07 Å", "energy_meV_per_magnetic_atom": -9.2}, {"order": "spins opposed in 5/6 of the Yb1–Yb2 pairs at 4.03 Å and 1/3 of the Yb2–Yb2 pairs at 4.07 Å", "energy_meV_per_magnetic_atom": -8.9}, {"order": "parallel spins", "energy_meV_per_magnetic_atom": 0}]}, "structure": {"cell": {"a": 12.48}, "sites": [["Yb", "8a", 0, 0, 0], ["Yb", "24d", 0.295, 0, 0.25], ["S", "48e", 0.0901, 0.1429, 0.6333]], "relaxed_in": "r²SCAN+rVV10", "starting_structure": "a calculated one from the Materials Project"}, "ground_state": {"method": "r²SCAN+rVV10", "program": "dft", "energy_above_hull_meV_per_atom": 89}, "notes_on_the_results": {"notes": ["By their coarse meshes of k-points, the list's energies can be several meV off.", "The polarisation is averaged over about 0.1 eV, and is negative since it favours the minority spin.", "Another structure of this formula, one from the Materials Project in space group Pnma, lies 23 meV per atom below the crystal.", "The magnetic order is undecided, since the lowest states are too close to rank with confidence. One of them has opposed spins and no net moment, and the values are for another. Spins are opposed in all of the Yb1–Yb2 pairs at 4.03 Å and in none of the Yb2–Yb2 pairs at 4.07 Å.", "This is the lowest state found from 48 collinear starts. The list's distances and energies, per Yb, are from rougher runs with fewer k-points, on the structure relaxed from parallel spins. With the full k-points, and relaxed only where that promised a gain, this state lies 9.5 meV per Yb below parallel spins. Relaxing this order promised next to no gain, so its structure is the one to which the parallel start relaxed. The list leaves out further states, from −8.8 up.", "The majority spin has a gap of 0.21 eV, with the Fermi level within 0.05 eV of its lower edge.", "With an open 4f shell on Yb, the crystal may really have a gap: in our tests r²SCAN left none in NaYbS₂, to which HSE06 gave 2.2 eV.", "Spin–orbit coupling takes the ground state's density of states at the Fermi level from 0.36 to 0.44 per eV per atom."]}}